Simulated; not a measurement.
{"formula": "TiCoSb", "space_group": "F-43m", "property": "relaxed structure and ground state", "method": {"name": "BEEF-vdW", "program": "VASP 6.6.1", "in_general": "The crystal is relaxed with density functional theory in VASP, a plane-wave PAW code, using BEEF-vdW, a nonlocal van der Waals functional that was trained on molecules, solids and surfaces, with spin. DFT starts from a learned potential's guess (PET-MAD or PET-OMat) where that lies near the starting structure, and from the starting structure too where the guess goes far. A few collinear magnetic orders are tried wherever a moment survives, and the relaxation keeps the starting symmetry unless such an order lowers it. All this is at 0 K, for perfectly ordered crystals, without zero-point energy, spin–orbit coupling or a Hubbard U. VASP gives the energies, forces and stresses, and our own optimiser moves the atoms and the cell, with the stress corrected for the finite cutoff."}, "structure": {"cell": {"a": 5.907}, "sites": [["Ti", "4a", 0, 0, 0], ["Co", "4c", 0.25, 0.25, 0.25], ["Sb", "4b", 0.5, 0.5, 0.5]], "relaxed_in": "BEEF-vdW", "starting_structure": "a calculated one from the Materials Project", "before_relaxation": {"space_group": "F-43m", "cell": {"a": 5.857}, "sites": [["Ti", "4a", 0, 0, 0], ["Co", "4c", 0.25, 0.25, 0.25], ["Sb", "4b", 0.5, 0.5, 0.5]]}}, "values": {"volume_Å3_per_atom": 17.18, "density_g_per_cm3": 7.37, "formation_energy_eV_per_atom": -0.575, "band_gap_eV": 1.05, "least_direct_gap_eV": 1.67, "magnetic_order": "none"}, "notes_on_the_results": {"notes": ["Relaxed TiCoSb: space group F-43m, 3 atoms in the primitive cell, 17.18 Å³ per atom, 7.37 g/cm³", "Neighbours: Ti has 4 Co at 2.56 Å and 6 Sb at 2.95 Å. Co has 4 Ti at 2.56 Å and 4 Sb at 2.56 Å. Sb has 4 Co at 2.56 Å and 6 Ti at 2.95 Å.", "Formation energy: −0.575 eV per atom, from hcp Ti (space group P6_3/mmc), ferromagnetic hcp Co (space group P6_3/mmc) and rhombohedral Sb (space group R-3m).", "Magnetism: no moments survive from a start with parallel spins.", "Band gap (BEEF-vdW): 1.05 eV, indirect, from Γ to X. The least direct gap is 1.67 eV, at a point near k = (0.21, 0.21, 0). Here k is in the reciprocal axes of the conventional cell."]}, "run_times": {"this_calculation": ["VASP, BEEF-vdW single point, 2 runs (3 atoms): 15 s (7×7×7 k-mesh) and 28 s (5×5×5 k-mesh, spin-polarised, light settings) on 16 vCPUs.", "The learned potential PET-OMat, finite-difference Hessian to precondition DFT's relaxation (3 atoms): 8 s on 4 vCPUs (AMD EPYC).", "VASP, BEEF-vdW relaxation (3 atoms, 5×5×5 k-mesh, 3 steps): 61 s on 16 vCPUs (AMD EPYC).", "VASP, BEEF-vdW single point with band energies (3 atoms, 6×6×6 k-mesh, bands at 61 k-points): 24 s on 16 vCPUs (Intel Xeon).", "Together these used 35 vCPU-minutes."]}}